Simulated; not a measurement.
{"formula": "WTe2", "space_group": "P6_3/mmc", "property": "point defect", "of": {"defect": "Te vacancy"}, "method": {"name": "HSE06 supercell at one k-point, with the atoms held where r²SCAN+rVV10 left them after a search in PBEsol, and corrected for its size", "program": "VASP 6.6.1, with our DFT code for the band gap and the permittivities, our DFT code for the step to the valence-band top, and pydefect 0.10.1 for the correction", "known_error": "Seven anion vacancies' levels were 0.5 eV from measured ones on average. Any check of this hybrid's levels against measurement, here or in the notes, used r²SCAN's step from the supercell's highest filled level to the valence-band top. None was repeated with the hybrid's own step, which is used here. That step is calculated in our DFT code, and is taken to be the same in VASP."}, "notes": ["Charges from +2 to −2 were calculated, in a supercell of 54 atoms whose images lie 10.6 Å apart. There, at one mean-value k-point, away from Γ, VASP relaxed ten defect structures with PBEsol, and then, with r²SCAN+rVV10, the best at each charge that the defect held. A relaxation stops, often at its first step in the second functional, once it is predicted to gain under 4 meV more in the first or 8 meV in the second, and that gain is counted. One that runs out of steps may have up to 50 meV left. The size correction (after Kumagai and Oba) uses a static permittivity of 8.3 to 18.5 by axis.", "The remaining notes are on the crystal's structure and ground state.", "A real form can lie above another if it is made at high pressure or temperature. DFT can also misrank two forms, as r²SCAN puts rutile above anatase, and hcp Co above bcc.", "Without spin–orbit coupling, a narrow gap in r²SCAN+rVV10 of a compound of Sb, Te, Hg or Tl can be too wide as well as too narrow.", "With spin–orbit coupling a gap in r²SCAN+rVV10 is usually too narrow, so it needn't be nearer the real one than the gap without."], "caution": "The crystal's structure or ground state is in some doubt; see the notes after the results.", "values": {"host_band_gap_eV": 1.24, "stable_charges": [0, -1], "transition_levels": [{"charges": "0/-1", "above_valence_band_eV": 1.02, "below_conduction_band_eV": 0.23}]}, "structure": {"cell": {"a": 3.539, "c": 14.212}, "sites": [["W", "2c", "1/3", "2/3", 0.25], ["Te", "4f", "1/3", "2/3", 0.6234]], "relaxed_in": "r²SCAN+rVV10", "starting_structure": "a calculated one from the Materials Project"}, "ground_state": {"method": "r²SCAN+rVV10", "program": "our DFT code", "energy_above_hull_meV_per_atom": 30, "magnetic_order": "none"}, "notes_on_the_results": {"notes": ["VASP then ran HSE06 on three of the defect's structures and on the perfect cell, with the atoms held. Those are the states that were stable in r²SCAN or might become so, and the hybrid hasn't tested any other charge. The valence-band top is the perfect cell's highest level, moved by HSE06's own step from its k-point to the true top, and the gap of 1.2 eV is HSE06's by our DFT code. These values leave out spin–orbit coupling, which narrows the ground state's gap by 0.19 eV. The step from the perfect cell's highest filled level to the valence-band top is 0.22 eV, by two HSE06 runs in our DFT code on r²SCAN+rVV10's structures: the perfect supercell at its one k-point, and the crystal's own cell on a k-mesh. Having only one k-point shifts that level, usually downwards through the exact exchange, and counting the step from it cancels that error.", "As the Fermi level rises through the gap, the defect's charge goes from 0 to −1. (0/−1) lies 1.02 eV above the valence-band top and 0.23 eV below the conduction-band bottom. No positive state was found to be stable in the gap.", "Counting from the valence-band top, the study from r²SCAN+rVV10's energies, in the same gap, has (0/−1) at 1.05 eV.", "At a charge of 0, its 3 nearest W (at first 2.72 Å away) move about 0.15 Å inwards. At a charge of −1, with one unpaired electron and 57% of the atoms' spin on one W, its 3 nearest W (at first 2.72 Å away) move about 0.15 Å inwards.", "The remaining notes are on the crystal's structure and ground state.", "The crystal lies 30 meV per atom above another structure of this formula, one from the Materials Project in space group Pmn2_1."]}, "run_times": {"this_property": ["Our DFT code, r²SCAN single point, 2 runs (6 atoms): 4 s (98 k-points) and 4 s (363 k-points) on 4 vCPUs (AMD EPYC 9R45).", "Our DFT code, r²SCAN single point with band energies, 4 runs (6 atoms): from 4 s (98 k-points, bands at 24 k-points) to 9 s (128 k-points, bands at 4 k-points) on 4 vCPUs, summing to 25 s.", "Our DFT code, HSE06 single point with band energies (6 atoms, 128 k-points, bands at 2 k-points): 77 s on 16 vCPUs (Intel Xeon).", "Our DFT code, r²SCAN DFPT Γ-point phonons, permittivity and Born charges with their ground state (6 atoms, 243 k-points, further k-points of its own for the field's response): 71 s on 4 vCPUs (AMD EPYC 9R45).", "pydefect, finite-size charge corrections, 12 runs: 2 to 3 s each on 4 vCPUs, summing to 32 s.", "Our DFT code, HSE06 single point of the perfect supercell for the step to the valence-band top (54 atoms, 1 k-point): 17 s on 16 vCPUs (Intel Xeon).", "Our DFT code, HSE06 single point with band edges for the step to the valence-band top (6 atoms, 128 k-points): 6 s on 16 vCPUs (Intel Xeon).", "Its runs, timed or not, include those on the perfect crystal, and the semilocal search for the defect's structures."]}}